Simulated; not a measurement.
{"formula": "GaSb", "space_group": "F-43m", "property": "a dopant's or impurity's charge states, levels and formation energy", "of": {"defect": "interstitial Ru"}, "series": ["Guests between the atoms in GaSb (F-43m)", "Ru between the atoms in different crystals"], "results": {"r²SCAN+rVV10": {"method": {"name": "r²SCAN+rVV10 supercell at one k-point, searched from several starting structures in PBEsol, corrected for its size, and set against HSE06's band edges, with the energies of the states that are stable or nearly so from a larger supercell of 128 atoms at four k-points", "program": "VASP 6.6.1 for the supercells and the alignment of the band edges, and our DFT code for the host's permittivities, gap in HSE06 and competing phases, with our own scripts for the search, the relaxations and the size correction", "known_error": "As it's run here, against 10 measured levels of interstitials (all in Si or Ge), this method was 0.08 eV off on average, or 7% of the gap (18% at worst), where guessing mid-gap is 27% off. Any that it didn't find in the gap (2) count as at its edge. That passed our mark. As it's run here, against 33 measured levels of 4d and 5d metals on a site (21 in Si or Ge), this method was 0.18 eV off on average, or 14% of the gap (35% at worst), and mostly too high, where guessing mid-gap is 26% off. Any that it didn't find in the gap (5) count as at its edge. That passed our mark. The tests of the method as it's run here weren't blind: the calculation, and our rules for which values count, were refined after results on those cases had been seen, though nothing was fitted to them. Formation energies were checked only for 8 interstitial 3d metals in Si, and were 0.43 eV (16%) from measured ones on average, and mostly too low.", "formation_energies": "They are VASP's, all lowered by 0.04 eV, which is our DFT code's difference from it on single points at a charge of 0, each with its own elements. That is because VASP's PAW files here are lighter."}, "values": {"host_band_gap_in_HSE06_eV": 0.88, "stable_charges": [2, 1, 0], "transition_levels": [{"charges": "+2/+1", "above_valence_band_eV": 0.06, "below_conduction_band_eV": 0.82}, {"charges": "+1/0", "above_valence_band_eV": 0.23, "below_conduction_band_eV": 0.65}], "formation_energy_with_fermi_level_at_valence_band_top_eV": {"+2": 2.89, "+1": 2.94, "0": 3.17, "-1": 4.2, "-2": 5.39}, "formation_energy_with_fermi_level_in_mid_gap_eV": 3.17, "growth_for_these_energies": {"favours_the_defect": "most", "chemical_potentials_from_elements_at_0_K_eV": {"Ru": -0.71}, "in_equilibrium_with": ["solid RuSb₂ from the Materials Project", "solid RuGa₂ from the Materials Project"]}, "unpaired_electrons": {"+2": 0, "+1": 1, "0": 2}, "capture_of_a_carrier": {"check_of_the_relaxation_energy": {"method": "r²SCAN+rVV10 in VASP, on its own structures, corrected for each cell's size", "in_the_first_supercell_at_one_k_point_eV": 0.16, "in_128_atoms_with_four_k_points_eV": 0.21}, "charge_before": 1, "captures": "electron", "zero_phonon_line_eV": 0.65, "relaxation_energy_eV": 0.16, "mean_phonon_energy_meV": null, "huang_rhys_factor": null, "classical_barrier_to_nonradiative_capture_eV": null, "emission_peak_if_radiative_eV": 0.49, "emission_width_at_300_K_eV": 0.22}}, "bader_charges": {"method": "Bader's partition of r²SCAN+rVV10's density in our DFT code, on VASP's structures and spins, in units of e. They are usually much smaller than formal charges.", "by_the_cell's_charge": {"+2": {"guest": -0.35, "nearest_neighbours": [{"element": "Ga", "count": 1, "mean_charge": 0.44, "in_the_perfect_crystal": 0.37}, {"element": "Sb", "count": 4, "mean_charge": -0.13, "in_the_perfect_crystal": -0.37}]}, "+1": {"guest": -0.38, "nearest_neighbours": [{"element": "Ga", "count": 1, "mean_charge": 0.41, "in_the_perfect_crystal": 0.37}, {"element": "Sb", "count": 4, "mean_charge": -0.15, "in_the_perfect_crystal": -0.37}]}, "0": {"guest": -0.15, "nearest_neighbours": [{"element": "Ga", "count": 4, "mean_charge": 0.37, "in_the_perfect_crystal": 0.37}, {"element": "Sb", "count": 4, "mean_charge": -0.37, "in_the_perfect_crystal": -0.37}]}}}, "second_code": {"method": "Our DFT code repeated the stable states in r²SCAN+rVV10 as single points on VASP's structures and spins, with its own PAW files and its own energies of the elements. It then searched each for a lower electronic state, with the spin free and the atoms held. The structures, the band edges, any change in a larger supercell and any hydrogen-like estimate are taken from the first calculation, so those aren't checked.", "levels_above_valence_band": {"(+2/+1)": {"VASP_eV": 0.06, "dft_eV": 0.05, "difference_as_percent_of_the_gap": -0.3}, "(+1/0)": {"VASP_eV": 0.23, "dft_eV": 0.17, "difference_as_percent_of_the_gap": -6.1}}, "formation_energy_from_the_elements_in_mid_gap": {"VASP_eV": 2.5, "dft_eV": 2.46, "difference_as_percent": -1.7}, "search_by_charge": {"+2": "It found no state more than 0.05 eV lower.", "+1": "It found no state more than 0.05 eV lower.", "0": "It found no state more than 0.05 eV lower."}}, "g0w0": {"method": "Our DFT code ran G₀W₀ from r²SCAN, without spin–orbit coupling, on the host's own cell, with a k-mesh of 4×4×4, and on the defect's closed shells, with the supercell's 54 sites and one k-point. A closed shell's quasiparticle gives the level with the atoms held, and our own code corrects that for the cell's size, taking its charge as a point. VASP's energy of the relaxation that follows is added where an electron leaves, and subtracted where one arrives. A level that takes several electrons at once is the mean of its steps. These levels weren't converged in the cell's size or checked against measurements, and a d or f level can depend strongly on the functional from which G₀W₀ starts.", "host's_gap_eV": 0.86, "levels": {"(+2/+1)": {"r²SCAN+rVV10's_level_as_percent_of_HSE06's_gap": 6, "G₀W₀'s_level_above_its_valence_band_eV": 0.13, "as_percent_of_its_gap": 15, "steps": [{"from_charge": 2, "to_charge": 1, "G₀W₀'s_level_with_the_atoms_held_eV": 0.11, "r²SCAN+rVV10's_relaxation_energy_eV": 0.09, "change_in_a_larger_supercell_eV": 0.12}]}}}}, "HSE06": {"method": {"name": "HSE06 supercell at one k-point, with the atoms relaxed from where r²SCAN+rVV10 left them after a search in PBEsol, and also from where the other hybrid did, and corrected for its size, with r²SCAN+rVV10's changes of energy in a larger supercell of 128 atoms at four k-points", "program": "Our DFT code, after the semilocal runs in VASP 6.6.1, with our own scripts for the search, the relaxations and the size correction", "known_error": "As it's run here, against 9 measured levels of interstitials (all in Si or Ge), this method was 0.13 eV off on average, or 12% of the gap (28% at worst), where guessing mid-gap is 26% off. Any that it didn't find in the gap (2) count as at its edge. That missed our pass mark, since it lacked over a fifth of the levels. It gave no value for 1 more. As it's run here, against 33 measured levels of 4d and 5d metals on a site (21 in Si or Ge), this method was 0.12 eV off on average, or 10% of the gap (32% at worst), and mostly too high, where guessing mid-gap is 26% off. Any that it didn't find in the gap (6) count as at its edge. That passed our mark. The tests of the method as it's run here weren't blind: the calculation, and our rules for which values count, were refined after results on those cases had been seen, though nothing was fitted to them."}, "values": {"host_band_gap_eV": 0.88, "stable_charges": [0], "transition_levels": []}}, "DD-RSH-CAM": {"method": {"name": "DD-RSH-CAM supercell at one k-point, with the atoms relaxed from where r²SCAN+rVV10 left them after a search in PBEsol, and corrected for its size, with r²SCAN+rVV10's changes of energy in a larger supercell of 128 atoms at four k-points", "program": "Our DFT code, after the semilocal runs in VASP 6.6.1, with our own scripts for the search, the relaxations and the size correction", "known_error": "As it's run here, against 9 measured levels of interstitials (all in Si or Ge), this method was 0.23 eV off on average, or 20% of the gap (54% at worst), and mostly too high, where guessing mid-gap is 26% off. Any that it didn't find in the gap (2) count as at its edge. That missed our pass mark, since it lacked over a fifth of the levels. It gave no value for 1 more. As it's run here, against 31 measured levels of 4d and 5d metals on a site (21 in Si or Ge), this method was 0.17 eV off on average, or 13% of the gap (32% at worst), and mostly too high, where guessing mid-gap is 25% off. Any that it didn't find in the gap (6) count as at its edge. That passed our mark. It gave no value for 2 more. The tests of the method as it's run here weren't blind: the calculation, and our rules for which values count, were refined after results on those cases had been seen, though nothing was fitted to them."}, "values": {"host_band_gap_eV": 1.01, "stable_charges": [0], "transition_levels": []}}}, "agreement": "The functionals r²SCAN+rVV10, HSE06 and DD-RSH-CAM disagree on whether this defect can turn positive (a donor level): in r²SCAN+rVV10 it is stable at a charge of +2, +1 and 0; in HSE06 and DD-RSH-CAM at 0. A level counts here however deep it is, and needn't dope the crystal. No level has a value in two of them. These results aren't independent: the hybrids start from r²SCAN+rVV10's structures and spins, or from each other's, and try no other charge, and r²SCAN+rVV10 takes HSE06's band edges.", "formation_energy_from_the_elements_in_mid_gap": {"about": "The guest comes from its element at 0 K, and any atom that it replaces returns to its own, so no compound limits their chemical potentials. The Fermi level is in the middle of HSE06's gap, and each method has its own lowest charge there. The elements have r²SCAN's structures and magnetic orders in each method, but for weak moments and moves worth under 0.05 eV, and any change that r²SCAN found in a larger supercell is added in each. Unless it's noted otherwise, the r²SCAN and rev-vdW-DF2 values are VASP's, shifted by our DFT code's difference from it on single points in r²SCAN. The HSE06 value comes from the same code and supercells as its levels, with no dispersion forces. The rev-vdW-DF2 value comes from single points in VASP on r²SCAN's structures and spins, at each charge within 0.5 eV of the lowest in r²SCAN. HSE06's and rev-vdW-DF2's formation energies haven't been checked against measurements. The charge in mid-gap is 0 in r²SCAN+rVV10, 0 in HSE06, +1 in rev-vdW-DF2. HSE06's value rests on elemental Ru, and a hybrid is poorly suited to a metal with partly filled d bands.", "r²SCAN+rVV10": {"program": "VASP, shifted towards our DFT code", "charge": 0, "energy_eV": 2.46}, "HSE06": {"program": "our DFT code", "charge": 0, "energy_eV": 2.04, "by_charge_with_fermi_level_at_valence_band_top_eV": {"0": 2.04}}, "rev-vdW-DF2": {"program": "VASP, shifted towards our DFT code", "charge": 1, "energy_eV": 2.48}, "agreement": {"on_the_sign": "they agree", "spread_eV": 0.44, "spread_as_percent_of_the_mean_size": 19}}, "explaining_quantities": {"about": "These are for the first supercell, and the charges that came out stable, except those whose energy is only an estimate. Each functional relaxes from the last one's structure, and stops once it's predicted to gain under 8 meV more (16 in r²SCAN, after its first step), so distances may be a few hundredths of an Å off its own minimum, or still the last one's. One k-point can split bonds that should be equal, by as much as 6% for a soft centre in a narrow gap, and so a splitting of that size doesn't show a real distortion. A guest's move off its site may be false too. Orbitals are Kohn–Sham ones at the supercell's one k-point, which misses the band edges, and count from that functional's own valence-band top with no correction for the cell's charge, so they aren't transition levels. The nearest atoms needn't all be bonded.", "host_band_edges_on_r²SCAN+rVV10's_structure_with_the_mean_potentials_aligned": {"r²SCAN+rVV10": {"valence_band_top_eV": 0.0, "conduction_band_bottom_eV": 0.5}, "HSE06": {"valence_band_top_eV": -0.2, "conduction_band_bottom_eV": 0.67}}, "host_static_permittivity_in_r²SCAN_principal_values": [16.3, 16.3, 16.3], "r²SCAN+rVV10": {"moments_and_shares": "within VASP's atomic spheres", "by_charge": {"+2": {"nearest_atoms_Å": {"Ga": [2.45], "Sb": [2.58, 2.59, 2.6, 2.6]}, "largest_move_of_a_host_atom_Å": 2.73, "the_cell's_moment_μB": 0, "highest_filled_orbital": {"eV": -0.41, "percent_on_the_guest": 13}, "lowest_empty_orbital": {"eV": 0.11, "percent_on_the_guest": 49}}, "+1": {"nearest_atoms_Å": {"Ga": [2.43], "Sb": [2.58, 2.58, 2.6, 2.6]}, "largest_move_of_a_host_atom_Å": 2.71, "the_cell's_moment_μB": 1, "moment_on_the_guest_μB": 0.59, "highest_filled_orbital": {"eV": -0.12, "percent_on_the_guest": 43}, "lowest_empty_orbital": {"eV": 0.46, "percent_on_the_guest": 51}}, "0": {"nearest_atoms_Å": {"Ga": [2.59, 2.6, 2.63, 2.8], "Sb": [3.0, 3.0, 3.04, 3.1, 3.17, 3.17]}, "largest_move_of_a_host_atom_Å": 0.06, "the_cell's_moment_μB": 2, "moment_on_the_guest_μB": 1.53, "highest_filled_orbital": {"eV": 0.01, "percent_on_the_guest": 24}, "lowest_empty_orbital": {"eV": 0.95, "percent_on_the_guest": 46}}}}, "HSE06": {"moments_and_shares": "Hirshfeld's and Voronoi's, in our DFT code", "by_charge": {"0": {"nearest_atoms_Å": {"Ga": [2.6, 2.61, 2.63, 2.78], "Sb": [3.01, 3.01, 3.06, 3.08, 3.14, 3.15]}, "largest_move_of_a_host_atom_Å": 0.04, "the_cell's_moment_μB": 2, "moment_on_the_guest_μB": 1.55, "highest_filled_orbital": {"eV": -0.08, "percent_on_the_guest": 11}, "lowest_empty_orbital": {"eV": 1.48, "percent_on_the_guest": 14}}}}, "DD-RSH-CAM": {"moments_and_shares": "Hirshfeld's and Voronoi's, in our DFT code", "by_charge": {"0": {"nearest_atoms_Å": {"Ga": [2.63, 2.64, 2.65, 2.75], "Sb": [3.04, 3.04, 3.05, 3.09, 3.1, 3.1]}, "largest_move_of_a_host_atom_Å": 0.05, "the_cell's_moment_μB": 2, "moment_on_the_guest_μB": 1.67, "highest_filled_orbital": {"eV": -0.1, "percent_on_the_guest": 6}, "lowest_empty_orbital": {"eV": 1.54, "percent_on_the_guest": 6}}}}}, "structure": {"host": {"relaxed_in": "r²SCAN+rVV10", "relaxed_by": "our DFT code", "cell": {"a": 6.105}, "sites": [["Ga", "4a", 0, 0, 0], ["Sb", "4c", 0.25, 0.25, 0.25]], "starting_structure": "a calculated one from the Materials Project"}, "defect_in_r²SCAN+rVV10": {"supercell_vectors_Å": [[9.157, 0.0, -9.157], [0.0, 9.157, -9.157], [9.157, 9.157, 0.0]], "the_16_nearest_atoms_from_the_guest_by_charge_Å": {"+2": [["Ga", 1.45, -1.35, 1.44], ["Sb", 1.35, 1.74, 1.35], ["Sb", -1.72, -1.31, 1.43], ["Sb", 1.44, -1.31, -1.72], ["Sb", -1.49, 1.52, -1.5], ["Ga", -0.3, -2.89, 3.04], ["Ga", 3.04, -2.9, -0.29], ["Ga", 2.99, 0.4, 3.0], ["Ga", -3.23, -2.85, -0.15], ["Ga", -0.15, -2.85, -3.23], ["Ga", -3.11, 0.17, -3.1], ["Ga", 2.96, 0.28, -3.26], ["Ga", -3.26, 0.28, 2.96], ["Ga", -0.18, 3.3, 2.93], ["Ga", 2.93, 3.3, -0.19], ["Ga", -3.09, 3.16, -0.1]], "+1": [["Ga", 1.44, -1.33, 1.43], ["Sb", -1.72, -1.38, 1.33], ["Sb", 1.32, -1.39, -1.72], ["Sb", -1.5, 1.51, -1.49], ["Sb", 1.34, 1.76, 1.36], ["Ga", -0.32, -2.93, 2.99], ["Ga", 2.99, -2.94, -0.31], ["Ga", 2.97, 0.4, 2.99], ["Ga", 2.88, 0.2, -3.22], ["Ga", -3.23, 0.2, 2.9], ["Ga", -3.25, -2.92, -0.17], ["Ga", -3.1, 0.15, -3.09], ["Ga", -0.18, -2.93, -3.25], ["Ga", 2.91, 3.28, -0.16], ["Ga", -0.17, 3.28, 2.93], ["Ga", -0.13, 3.14, -3.1]], "0": [["Ga", -1.46, -1.56, 1.46], ["Ga", 1.58, 1.51, 1.41], ["Ga", -1.42, 1.52, -1.6], ["Ga", 1.65, -1.53, -1.66], ["Sb", -3.0, 0.01, -0.09], ["Sb", 0.08, 0.0, 3.0], ["Sb", 0.11, -3.04, -0.11], ["Sb", 0.08, 3.1, -0.09], ["Sb", 3.16, 0.0, -0.1], ["Sb", 0.1, 0.0, -3.17], ["Ga", -4.49, 1.53, 1.44], ["Ga", -1.44, 1.53, 4.49], ["Ga", -4.48, -1.53, -1.64], ["Ga", 1.63, -1.54, 4.48], ["Ga", -1.45, 4.6, 1.44], ["Ga", 1.63, -4.57, 1.43]]}}}, "notes": {"on all the methods": ["Charges from +4 to −2 were calculated, in a supercell of 54 atoms whose images lie 12.9 Å apart. There, at one mean-value k-point, away from Γ, VASP relaxed 110 defect structures with PBEsol, and then, with r²SCAN+rVV10, the best at each charge that the defect held. A relaxation stops, often at its first step in the second functional, once it is predicted to gain under 4 meV more in the first or 8 meV in the second (16 after its first step), and that gain is counted. One that runs out of steps may have up to 50 meV left. The size correction (after Kumagai and Oba) uses a static permittivity of 16.3. Across a direct gap of only 0.53 eV that permittivity may be too large, and so the correction too small. Of the structures in PBEsol, 60 began from random places, at charges of +2, +1, 0, −1 and −2. Where PBEsol left other forms near the best there, the lowest few were relaxed in r²SCAN+rVV10 too. Last, eleven in PBEsol began from the best structure of a nearby charge, which led to a lower state at a charge of +2. That stage, with its finds carried to nearby charges, lowered the first supercell's own state by 0.55 eV at +2, 0.35 eV at +1 and 0.33 eV at −1. Since the first supercell's size can decide between close structures, one more of them, at a charge of 0, was relaxed in r²SCAN+rVV10 in a larger one too. No clearly lower state came of that.", "Only its likeliest places and some random ones were calculated, so a lower one may have been missed.", "A guest that takes a host atom's site, and leaves that atom between the others, can count as this defect too, but the search often misses such forms. The values aren't compared with those of the two as separate defects, which may cost less.", "Only the nearest neighbours are listed, so longer bonds may be left out.", "Every value leaves out spin–orbit coupling, which in r²SCAN+rVV10 narrows the host's gap by 0.22 eV (42%).", "The host was relaxed with its symmetry kept. On a coarser k-mesh that both codes took, VASP's gap with the supercell's PAW files differs from our DFT code's in HSE06 by +0.007 eV (+0.8%), and in DD-RSH-CAM by +0.060 eV (+5.9%). The conduction-band bottom is set by our DFT code's gap, so depths below it from VASP's cells would change by as much against VASP's own.", "DD-RSH-CAM's share of exact exchange comes from the electronic permittivity in r²SCAN, and wasn't made self-consistent. Fitted to the screening in the random-phase approximation on r²SCAN's bands, its inverse range is 1.16 Å⁻¹.", "The search can still miss a lower structure. In 91 settled defects of a random sample, twelve further random starting structures at each charge that they held lowered the least energy at some Fermi level by over 0.1 eV in 11, in r²SCAN's first supercell. The median of those falls was 0.4 eV (17% of the gap), and the largest 1.9 eV. Counting unstable charges too, 27 of 424 states fell by over 0.1 eV. This record's values include no such further random structures.", "At a charge of +1 and −1, the search's last stage replaced its earlier state, for a gain of under 0.5 eV. That earlier state could still be the lower in a larger supercell or a hybrid.", "To scale any error here, 0.1 eV is 11% of this crystal's gap in HSE06. The tests and other runs of ours that the methods' notes cite mostly used earlier builds of the programs."], "on r²SCAN+rVV10": ["Aligned by the mean electrostatic potential, HSE06's valence-band top lies 0.20 eV below r²SCAN+rVV10's, and its conduction-band bottom 0.18 eV above r²SCAN+rVV10's, whose gap is 0.50 eV with the supercell's settings. Unless it is said below, a deep level stays put while those edges move, so its depth changes by that edge's shift.", "With r²SCAN+rVV10, VASP also relaxed the states that are stable or nearly so in a larger supercell, of 128 atoms whose images lie 17.3 Å apart, and corrected them likewise. That changed their energies by +0.20 eV at +2, +0.32 eV at +1, 0.00 eV at 0 and +0.23 eV at −1. In that cell they and the perfect crystal were last relaxed with four k-points in place of one, which by itself changed their energies by up to 0.20 eV. The results include those changes, while the structures and the relaxation that follows a capture are the first cell's. Any other charge takes the change of the nearest one that was repeated. Counting from the valence-band top, the first cell alone gave (+1/0) at 0.55 eV; (0/−1) at 0.80 eV. A still larger cell might move (+2/+1), (+1/0) and the formation energy by up to as much again, either way.", "No negative state was found to be stable in the gap (though the crossing (0/−1) lies only 0.15 eV inside the conduction band).", "At a charge of +2, it has 1 Ga at 2.45 Å and 4 Sb at 2.59 Å, and one Ga atom has moved 2.7 Å away from it. At a charge of +1, with one unpaired electron and 73% of the atoms' spin on one Ru, it has 1 Ga at 2.43 Å and 4 Sb at 2.59 Å, and one Ga atom has moved 2.7 Å away from it. At a charge of 0, with two unpaired electrons and 85% of the atoms' spin on one Ru, it has 4 Ga at 2.59 to 2.80 Å and 4 Sb at 3.00 to 3.10 Å.", "At a charge of −2 it or the atoms near it can rearrange, but the best such structure that was found misses being stable by 0.46 eV where it comes nearest: it has 3 Ga at 2.44 to 2.49 Å and 4 Sb at 2.69 to 2.73 Å, and one Sb atom has moved 0.9 Å away from it.", "From its element at 0 K, whatever else that would form, it costs 0.71 eV less.", "At a charge of +1 the defect can capture an electron from the conduction-band bottom, which frees 0.65 eV. The atoms then rearrange, by 33.1 amu^½ Å in mass-weighted distance, and give 0.16 eV to phonons, so the emission peaks at 0.49 eV. An atom moves by 1.5 Å or more, even to the nearest copy of the final structure. Any error in HSE06's gap passes into these energies. One pair of parabolas doesn't describe so long a move, so the phonons' energy, the Huang–Rhys factor and the barrier can't be trusted. This isn't the light of a transition within Ru's own d or f shells, which wasn't calculated. In our tests of an earlier version of this method in GaN, emission peaks were 0.15 to 0.9 eV too low, or 4 to 26% of its gap. The guest has a host atom's site at a charge of +1 but not at 0, so the zero-phonon line and any relaxation energy include that rearrangement, which a capture may not bring about.", "Where Ru has a partly filled d or f shell, its levels are less sure, since r²SCAN misplaces such a shell. That near the valence-band top, and at so high a charge, (+2/+1) may not lie in the gap at all, given the error of the correction for the cell's size.", "With the Fermi level at the valence-band top, the formation energy is 4.69 eV at a charge of +4 and 4.75 eV at +3. By these runs those charges are never stable, and in a larger cell the defect may not keep them.", "The level (+2/+1) lies inside r²SCAN's own valence band, and would leave the gap if it moved with that edge to HSE06's. The charge +1 is stable by only 0.09 eV, which is within this method's error, so it may not be stable at all.", "The chemical potentials rest on energies at 0 K in r²SCAN+rVV10, by our DFT code, of the elements, the host and any competing phases, each relaxed within its symmetry and searched for lower magnetic states in small cells. Those phases were picked from lists of known and predicted crystals by earlier calculations and learned potentials' estimates, so one may have been missed. Unmeasured cells that seem to be only the host with a little of the guest weren't counted.", "At a charge of +2 and +1 it has in effect taken one Ga's site in the first supercell, so the atom without a site is the host's."], "on HSE06": ["Our DFT code then relaxed the perfect cell and eleven of the defect's structures in HSE06, on the same lattice but without dispersion forces. The perfect cell's atoms hardly moved. The valence-band top is the perfect cell's highest level, moved by HSE06's step from its k-point to the true top, and the gap of 0.9 eV is HSE06's by our DFT code.", "At each structure's end our DFT code searched for a lower electronic state, with the net spin free. The atoms were held in that search, so it can miss a state that is lower only once they have moved. At a charge of +3 it found a state 0.25 eV lower, with a net moment of 1.0 μB, which isn't counted, since a carrier is in a band or a wide orbital there, which gains too much by exchange with itself in so small a cell.", "At a charge of −1 the defect was also relaxed from the structure and spin that it has in DD-RSH-CAM, which gave no clearly lower state that it holds tightly.", "With r²SCAN+rVV10, VASP also relaxed the states that are stable or nearly so in a larger supercell, of 128 atoms whose images lie 17.3 Å apart, and corrected them likewise. That changed their energies by +0.20 eV at +2, +0.32 eV at +1, 0.00 eV at 0 and +0.23 eV at −1. In that cell they and the perfect crystal were last relaxed with four k-points in place of one, which by itself changed their energies by up to 0.20 eV. HSE06 wasn't run in that cell, and its energies at those charges are given the same changes. A still larger cell might move a level by up to as much again, either way. Any other charge takes the change of the nearest one that was repeated.", "The defect is neutral at every Fermi level, with no level found in the gap. No positive state was found to be stable in the gap (though the crossing (+1/0) lies only 0.07 eV inside the valence band). No negative state was found to be stable in the gap (though the crossing (0/−1) lies only 0.46 eV inside the conduction band).", "Counting from the valence-band top, the study from r²SCAN+rVV10's energies, in the same gap, has (+2/+1) at 0.06 eV; (+1/0) at 0.23 eV.", "At a charge of 0, with two unpaired electrons and 78% of the atoms' spin on one Ru, it has 4 Ga at 2.60 to 2.78 Å and 6 Sb at 3.01 to 3.15 Å.", "At a charge of +2 it can rearrange, but the best such structure that was found misses being stable by 0.13 eV where it comes nearest: it has 1 Ga at 2.45 Å and 4 Sb at 2.57 to 2.60 Å, and one Ga atom has moved 2.7 Å away from it.", "In HSE06 some of the charge is in a band at a charge of +4, so that state is left out.", "The defect's own relaxation in HSE06 gained 0.02 eV at +3, 0.01 eV at +2, 0.01 eV at +1, 0.02 eV at 0, 0.01 eV at −1 and 0.01 eV at −2.", "Where Ru has a partly filled d or f shell, its levels are less sure, since its starting structures and spins come from semilocal functionals, and a hybrid too can misplace such a shell."], "on DD-RSH-CAM": ["Our DFT code then relaxed the perfect cell and ten of the defect's structures in DD-RSH-CAM, on the same lattice but without dispersion forces. The perfect cell's atoms hardly moved. The valence-band top is the perfect cell's highest level, moved by DD-RSH-CAM's step from its k-point to the true top, and the gap of 1.0 eV is DD-RSH-CAM's by our DFT code. DD-RSH-CAM's share of exact exchange falls from 100% at short range to 7% at long range, which is the inverse of the crystal's electronic permittivity, and is half way between at 0.4 Å.", "At each structure's end our DFT code searched for a lower electronic state, with the net spin free. The atoms were held in that search, so it can miss a state that is lower only once they have moved. At a charge of +3 it found a state 0.27 eV lower, with a net moment of 3.0 μB, which isn't counted, since a carrier is in a band or a wide orbital there, which gains too much by exchange with itself in so small a cell.", "With r²SCAN+rVV10, VASP also relaxed the states that are stable or nearly so in a larger supercell, of 128 atoms whose images lie 17.3 Å apart, and corrected them likewise. That changed their energies by +0.20 eV at +2, +0.32 eV at +1, 0.00 eV at 0 and +0.23 eV at −1. In that cell they and the perfect crystal were last relaxed with four k-points in place of one, which by itself changed their energies by up to 0.20 eV. DD-RSH-CAM wasn't run in that cell, and its energies at those charges are given the same changes. A still larger cell might move a level by up to as much again, either way. Any other charge takes the change of the nearest one that was repeated.", "The defect is neutral at every Fermi level, with no level found in the gap. No positive state was found to be stable in the gap (though the crossing (+1/0) lies only 0.27 eV inside the valence band). No negative state was found to be stable in the gap (though the crossing (0/−1) lies only 0.44 eV inside the conduction band).", "Counting from the valence-band top, the study from r²SCAN+rVV10's energies, in HSE06's gap of 0.9 eV, has (+2/+1) at 0.06 eV; (+1/0) at 0.23 eV. That puts (+2/+1) 0.82 eV and (+1/0) 0.65 eV below HSE06's conduction-band bottom.", "At a charge of 0, with two unpaired electrons and 83% of the atoms' spin on one Ru, it has 4 Ga at 2.63 to 2.75 Å and 6 Sb at 3.04 to 3.10 Å.", "At a charge of +2 it can rearrange, but the best such structure that was found misses being stable by 0.38 eV where it comes nearest: it has 1 Ga at 2.45 Å and 4 Sb at 2.57 Å, and one Ga atom has moved 2.7 Å away from it.", "In DD-RSH-CAM some of the charge is in a band at a charge of +4, so that state is left out.", "The defect's own relaxation in DD-RSH-CAM gained 0.04 eV at +3, 0.02 eV at +2, 0.01 eV at +1, 0.03 eV at 0, 0.02 eV at −1 and 0.01 eV at −2.", "Where Ru has a partly filled d or f shell, its levels are less sure, since its starting structures and spins come from semilocal functionals, and a hybrid too can misplace such a shell."]}, "run_times": ["HSE06 single point, with a search for lower states, in our DFT code (54 atoms): 275 s on 8 vCPUs (AMD EPYC).", "HSE06 relaxation, with a search for lower states, in our DFT code, 12 runs (54 to 55 atoms): 132 to 4,971 s each on 8 vCPUs (AMD EPYC, Intel Xeon).", "HSE06 band edges of the host in our DFT code (2 atoms): 5 s on 16 vCPUs (AMD EPYC).", "DD-RSH-CAM single point, with a search for lower states, in our DFT code (54 atoms): 374 s on 8 vCPUs (AMD EPYC).", "DD-RSH-CAM relaxation, with a search for lower states, in our DFT code, 11 runs (54 to 55 atoms): 316 to 6,338 s each on 8 vCPUs (AMD EPYC, Intel Xeon).", "DD-RSH-CAM band edges of the host in our DFT code (2 atoms): 7 s on 16 vCPUs (AMD EPYC).", "HSE06 single point of a reference in our DFT code (2 atoms): 35 s on 8 vCPUs (AMD EPYC).", "r²SCAN+rVV10 single point, with a search for lower states, in our DFT code, 4 runs (54 to 55 atoms): 77 to 138 s each on 8 vCPUs (AMD EPYC, Intel Xeon).", "r²SCAN+rVV10 single point of a reference in our DFT code (2 atoms): 4 s on 8 vCPUs (AMD EPYC).", "G₀W₀ of the host in our DFT code (2 atoms): 16 s on 16 vCPUs (Intel Xeon).", "G₀W₀ of a doped supercell in our DFT code (55 atoms): 265 s on 16 vCPUs (Intel Xeon)."]}